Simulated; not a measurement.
{"formula": "VRhPt", "space_group": "C2/m", "property": "altermagnetism and spin splitting", "method": {"name": "r²SCAN", "program": "dft", "known_error": "Its classing of a given order agreed with a second analysis for all 137 antiferromagnets in our tests, so it is as sure as the calculated order and structure."}, "notes": ["The values leave out spin–orbit coupling."], "caution": "The crystal's structure or ground state is in some doubt; see the notes after the results.", "values": {"is_altermagnet": false, "largest_spin_moment_within_a_sphere_μB": 0.78}, "structure": {"cell": {"a": 13.914, "b": 2.746, "c": 4.528, "beta": 102.01}, "sites": [["V", "4i", 0.1043, 0, 0.3101], ["Rh", "4i", 0.2485, 0, 0.7523], ["Pt", "4i", 0.4371, 0, 0.2164]], "relaxed_in": "r²SCAN", "starting_structure": "a calculated one from the Alexandria database"}, "ground_state": {"method": "r²SCAN", "program": "dft", "energy_above_hull_meV_per_atom": 26, "magnetic_order": "antiferromagnetic"}, "notes_on_the_results": {"notes": ["In the calculated order, spins are parallel out to 2.75 Å, and opposed in all of the V–V pairs at 3.59 Å and in all at 3.67 Å. The real crystal's pattern can be another.", "It isn't an altermagnet, since an inversion takes one spin's atoms to the other's, which makes the two spins' bands the same at every k-point. None of the orders that were searched is one.", "The remaining notes are on the crystal's structure and ground state.", "Only some starts reach its moments, and DFT often gives such a metal moments that the real one lacks, so this one's may not be real."]}}